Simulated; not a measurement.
{"formula": "Cu2MgSiSeS3", "space_group": "Cm", "property": "Bader charges", "method": {"name": "r²SCAN, with Bader's analysis of the density", "program": "our DFT code", "known_error": "In our tests on over 100 crystals, our DFT code's and VASP's mean charges of an element differed by 0.01 e in the median, and by about 0.3 e at most, in perchlorates, where our DFT code's match a calculation with all the electrons."}, "notes": ["A Bader charge is not an oxidation state: in a salt it's usually smaller, and in an alloy it also counts how the atoms share the space.", "Our own script averages the atoms' charges, and gives any maximum of the density on a bond between two like atoms of a non-metal or metalloid to those atoms.", "The remaining notes are on the crystal's structure and ground state.", "r²SCAN puts Cu's and Ag's filled d levels too high, so such a compound's gap is typically 0.6 to 1.1 eV too narrow, and can close."], "values": {"mean_charges_e": {"Cu": 0.5, "Mg": 1.67, "Si": 2.53, "Se": -1.18, "S": -1.34}, "mean_basin_volumes_Å3": {"Cu": 14.2, "Mg": 6.6, "Si": 6.7, "Se": 31.1, "S": 27.4}}, "structure": {"cell": {"a": 7.73, "b": 7.721, "c": 6.441, "beta": 126.3}, "sites": [["Cu", "4b", 0, 0.236, 0], ["Mg", "2a", 0.4919, 0, 0.4728], ["Si", "2a", 0.9838, 0, 0.4828], ["Se", "2a", 0.3495, 0, 0.7463], ["S", "2a", 0.8866, 0, 0.7335], ["S", "4b", 0.364, 0.2769, 0.2341]], "relaxed_in": "r²SCAN", "starting_structure": "a calculated one from the Open Quantum Materials Database"}, "ground_state": {"method": "r²SCAN", "program": "our DFT code", "energy_above_hull_meV_per_atom": 15, "magnetic_order": "none"}, "run_times": {"this_property": ["Our DFT code, r²SCAN single point with Bader charges (8 atoms, 245 k-points): 33 s on 4 vCPUs (Intel Xeon)."]}}